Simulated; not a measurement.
{"formula": "LaPdPtGa", "space_group": "P-6m2", "property": "Bader charges", "method": {"name": "r²SCAN, with Bader's analysis of the density", "program": "our DFT code", "known_error": "In our tests on over 100 crystals, our DFT code's and VASP's mean charges of an element differed by 0.01 e in the median, and by about 0.3 e at most, in perchlorates, where our DFT code's match a calculation with all the electrons."}, "notes": ["Sites are numbered by element in the order of the structure's list, and are given only where an element's atoms differ by 0.05 e or more.", "A Bader charge is not an oxidation state: in a salt it's usually smaller, and in an alloy it also counts how the atoms share the space.", "Our own script averages the atoms' charges, and gives any maximum of the density on a bond between two like atoms of a non-metal or metalloid to those atoms.", "Electrons between the atoms, as in an electride, count as an atom's unless the density has a maximum there.", "The values leave out spin–orbit coupling."], "values": {"mean_charges_e": {"La": 1.6, "Pd": -0.74, "Pt": -1.23, "Ga": 0.37}, "charges_of_unlike_sites_e": {"La1": 1.65, "La2": 1.55}, "mean_basin_volumes_Å3": {"La": 21.5, "Pd": 20.8, "Pt": 24.2, "Ga": 16.0}}, "structure": {"cell": {"a": 4.411, "c": 9.797}, "sites": [["La", "1a", 0, 0, 0], ["La", "1d", "1/3", "2/3", 0.5], ["Pd", "2g", 0, 0, 0.3247], ["Pt", "2h", "1/3", "2/3", 0.1902], ["Ga", "2i", "2/3", "1/3", 0.2446]], "relaxed_in": "r²SCAN", "starting_structure": "a calculated one from the Open Quantum Materials Database"}, "ground_state": {"method": "r²SCAN", "program": "our DFT code", "energy_above_hull_meV_per_atom": 37, "magnetic_order": "none"}, "run_times": {"this_property": ["Our DFT code, r²SCAN single point with Bader charges (8 atoms, 605 k-points): 25 s on 4 vCPUs (AMD EPYC)."]}}